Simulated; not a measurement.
{"step": "CH3C(C)C* → CH3CC* + C*", "face": "Ru(0001)", "about": "Part of a network of reactions for the thermal atomic layer deposition of Ru on itself. The slab was cut from the crystal at rev-vdW-DF2's lattice (a = 2.711, c = 4.276 Å), and is 6.4 Å thick, with its lowest 50% of atoms held. In rev-vdW-DF2's tests of this slab with Cl, CO and an adatom, a finer k-mesh than the energies' moved an energy of adsorption by up to 0.01 eV (0.5%), a wider cell (where the site was the same) by 0.01 eV (0.6%), and more held layers by 0.07 eV (3.3%), where the percentages are of those energies' mean size.", "method": "Plane-wave PAW DFT in our DFT code. rev-vdW-DF2 made the structures and vibrations, from starts that learned potentials proposed, and r²SCAN+rVV10, optB88-vdW and RPBE are single points on those structures. optB88-vdW is close kin to rev-vdW-DF2, so their agreement shows little, and RPBE has no dispersion, so it binds large fragments too weakly. A star marks what is adsorbed. Each fragment is alone in its cell on a clean face, where a film that grows is crowded and rough. Energies are electronic, with no zero-point energy unless they say so. The slab is Ru64, with its lowest 32 atoms held, in a cell of 1.02 nm² by 25 Å, with a dipole correction. Its k-mesh is 2×2 shifted for structures and 3×3 shifted for energies, which are extrapolated from a Gaussian smearing of 0.2 eV. Each energy had a search for lower electronic states. rev-vdW-DF2's also tested for a magnet, and the other methods have spin only where it found one. Wavenumbers are with the slab held still, so by the reduced mass the stretch of a bond to one of its atoms is too low, by up to about half where that atom is much the lighter. Reactants and products are each at their lowest found, and apart, from runs that aren't among those timed here. Atoms count as bonded within 1.22 times the sum of their covalent radii plus 0.1 Å, and hollows of different stacking aren't told apart.", "search": "The learned potential PET-MAD began 18 scans and 40 guesses with the bonds half made, and refined the lowest, which it also tried at 24 other places. Another learned potential climbed from 32 copies of the lowest tops. DFT tried 2 of the lowest paths, and a lower one may exist. Moves between sites and conformers are taken to be faster than the step. One calculator jumped between all these structures, which is the likely cause of any warning on its trajectory's energy.", "known_errors": ["Against 15 barriers of small molecules on Ru, Rh, Ir and NiAl, derived from measurements (three are those of functionals that match molecular beams, one of them RPBE), the mean absolute error was 0.41 eV (46% of the mean size) in rev-vdW-DF2, 0.50 (55%) in r²SCAN+rVV10, 0.35 (39%) in optB88-vdW and 0.16 (18%) in RPBE. On average rev-vdW-DF2 put the 7 from the gas 0.56 eV (77%) too low, the 5 splittings on the surface 0.29 eV (31%) too low and the 3 recombinations 0.28 eV (22%) too high. In rev-vdW-DF2, 29 differences between them of over 0.2 eV (0.87 on average) were 58% off, and 86% had the right sign. So rev-vdW-DF2 missed our pass mark (0.2 eV and 25%, with differences under 50% off and 85% right in sign). RPBE met it. Trends between faces are barely tested. No measured case had a halogen, a precursor or a large ligand, or was on Mo or a silicide.", "A random 162 steps were searched again on PET-MAD alone, about three times as hard and from another seed. In rev-vdW-DF2 its top was over 0.1 eV lower (about 14% of a typical barrier) in 24, and that much higher in 11. Only 10 of the lower ones were converged saddles that lead to the products, and those were at most 0.5 eV lower.", "As a test of the program alone, VASP made r²SCAN+rVV10 single points on the same structures for 1099 steps of smaller fragments without spin. Its barriers differed from our DFT code's by a mean 0.004 eV (0.6% of their mean size), and by at most 0.03."], "outcome": "The top is a saddle that was converged on DFT's forces, with a negative curvature along its mode. DFT relaxations from its two sides gave the structures before and after it. Those could stop at 0.05 eV/Å, so either may be a shelf and no true minimum.", "top_above_the_reactants_eV": {"rev-vdW-DF2": 0.82, "r²SCAN+rVV10": 0.82, "optB88-vdW": 0.82, "RPBE": 0.84, "range": "0.02 eV, 2% of their mean size (0.00 eV without RPBE)"}, "reaction_energy_eV": {"rev-vdW-DF2": -0.26, "r²SCAN+rVV10": -0.4, "optB88-vdW": -0.23, "RPBE": -0.21, "range": "0.19 eV, 69% of their mean size (0.17 eV without RPBE)", "signs": "agree"}, "rates": {"about": "By transition-state theory, at kT/h over the highest in free energy of the top and the two sides, with no tunnelling, diffusion or count of equivalent paths. Where two fragments meet, a constant is per site, and is to be multiplied by both coverages. The adsorbate's atoms vibrate harmonically on a rigid slab, with imaginary modes and those under 50 cm⁻¹ raised to that, which understates the entropy of what is loosely bound.", "°C": [200, 300, 400], "forward": {"rev-vdW-DF2_zero_point_change_to_the_top_eV": -0.06, "rev-vdW-DF2_prefactor_over_the_top_at_300_°C_per_s": "1.7e+13", "log10_rate_constant_per_s": {"rev-vdW-DF2": [5.0, 6.5, 7.6], "r²SCAN+rVV10": [5.1, 6.6, 7.6], "optB88-vdW": [5.1, 6.5, 7.6], "RPBE": [4.9, 6.4, 7.5], "range": [0.2, 0.2, 0.1], "range_without_RPBE": [0.1, 0.1, 0.0]}}, "backward": {"rev-vdW-DF2_zero_point_change_to_the_top_eV": -0.01, "rev-vdW-DF2_prefactor_over_the_top_at_300_°C_per_s": "5.2e+12", "log10_rate_constant_per_s": {"rev-vdW-DF2": [1.4, 3.4, 4.8], "r²SCAN+rVV10": [-0.1, 2.2, 3.8], "optB88-vdW": [1.6, 3.6, 4.9], "RPBE": [1.6, 3.6, 5.0], "range": [1.7, 1.4, 1.2], "range_without_RPBE": [1.7, 1.4, 1.1]}}}, "in_rev-vdW-DF2": {"apart": {"CH3C(C)C*": "C to 3 Ru (×2); C to 1 Ru", "C*": "C to 3 Ru", "CH3CC*": "C to 3 Ru (×2)"}, "along_the_path": {"before": {"eV_against_the_top_on_the_structures_mesh": -0.84, "parting_C2–C3_Å": 1.47, "bonded": "C to 3 Ru (×2); C to 1 Ru"}, "top": {"eV_against_the_top_on_the_structures_mesh": 0.0, "parting_C2–C3_Å": 2.05, "bonded": "C to 3 Ru (×2); C to 1 Ru"}, "after": {"eV_against_the_top_on_the_structures_mesh": -0.79, "parting_C2–C3_Å": 3.19, "bonded": "C to 3 Ru (×2); C to 2 Ru"}}, "at_the_top": {"bonds_to_the_slab_Å": {"C1–Ru(s)": [2.02, 2.05, 2.15], "C2–Ru(s)": [2.07], "C3–Ru(s)": [1.93, 1.95, 2.03]}, "own_bonds_Å": {"C1–C2": 1.37, "C2–C4": 1.47, "C4–H5": 1.1, "C4–H6": 1.1, "C4–H7": 1.1}, "bader_charge_e": -0.98, "bader_charges_e": {"C1": -0.44, "C2": -0.16, "C3": -0.58, "C4": 0.07, "H5": 0.04, "H6": 0.05, "H7": 0.05}, "work_function_eV": {"clean": 5.3, "with_it": 4.77}, "d_band_centre_of_the_bonded_atoms_when_clean_eV": -1.46, "largest_move_of_a_slab_atom_Å": 0.12, "wavenumbers_cm-1": "372i 91 152 167 315 347 396 443 497 545 563 895 950 1024 1337 1398 1414 1434 2929 2983 3031", "structure_Å": "C1 0.00 0.00 1.34; C2 1.01 -0.63 2.02; C3 1.44 -2.43 1.15; C4 1.59 -0.65 3.37; H5 2.55 -1.18 3.39; H6 1.74 0.39 3.71; H7 0.90 -1.13 4.08; Ru(s) -1.33 -0.82 0.07; Ru(s) 1.52 -0.75 0.02; Ru(s) 0.11 1.62 0.09; Ru(s) 0.04 -3.19 0.08; Ru(s) 2.90 -3.17 0.10"}}, "run_times": ["a search for a fragment's poses with the learned potential PET-MAD (71 atoms): 161 s on 16 vCPUs (AMD EPYC).", "a search for a step's saddles with the learned potential PET-MAD (71 atoms): 326 s on 16 vCPUs (AMD EPYC).", "rev-vdW-DF2 search for a saddle and its ends in our DFT code, with the learned potential PET-MAD choosing the steps (71 atoms): 530 s on 16 vCPUs (AMD EPYC).", "rev-vdW-DF2 relaxation of a slab in our DFT code (64 atoms): 29 s on 16 vCPUs (AMD EPYC).", "rev-vdW-DF2 single point on a slab in our DFT code, with a search for lower electronic states, 3 runs (64 to 71 atoms): 18 to 339 s each on 16 vCPUs (AMD EPYC).", "r²SCAN+rVV10 single point on a slab in our DFT code, with a search for lower electronic states, 2 runs (64 to 71 atoms): 115 to 162 s each on 16 vCPUs (AMD EPYC).", "optB88-vdW single point on a slab in our DFT code, with a search for lower electronic states, 2 runs (64 to 71 atoms): 35 to 42 s each on 16 vCPUs (AMD EPYC).", "RPBE single point on a slab in our DFT code, with a search for lower electronic states, 2 runs (64 to 71 atoms): 31 to 43 s each on 16 vCPUs (AMD EPYC).", "searches for saddles and their ends with a learned potential, and not DFT (71 atoms): 18 s on one shared H100.", "rev-vdW-DF2 force constants of an adsorbate by finite differences in our DFT code, 2 runs (71 atoms): 241 to 310 s each on 16 vCPUs (AMD EPYC)."]}